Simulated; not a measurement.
{"formula": "Rb2DyYTe4", "space_group": "P2/m", "property": "electric field gradients and quadrupole couplings", "method": {"name": "r²SCAN+rVV10", "program": "our DFT code", "known_error": "In our tests on 74 crystals, 83 quadrupole couplings of various elements lay typically 10% from the measured ones, and within 25% four times in five, though small ones can be far off."}, "notes": ["The gradients are for atoms at rest. Vzz is the tensor's principal value of largest size. A coupling is the size of eQVzz/h, for the isotope's tabulated quadrupole moment Q (Stone, IAEA, INDC(NDS)-0833, 2021). A site's number counts its element's sites in the structure's order.", "Spin–orbit coupling is left out, which can move the gradients at and beside Te. In our tests it moved some heavy elements' by next to nothing, and Bi's in Bi₂Se₃ by over half.", "Any hyperfine field from the 4f moments of Dy is left out.", "The remaining notes are on the crystal's structure and ground state.", "Dy is calculated as trivalent, with its 4f electrons held in the core, so their moment and levels are left out. Its PAW file is pslibrary's, regenerated with an added f projector that was set by agreement with VASP.", "The gap in r²SCAN+rVV10 is typically 20 to 30% too narrow, by our tests.", "With spin–orbit coupling a gap in r²SCAN+rVV10 is usually too narrow, so it needn't be nearer the real one than the gap without.", "The ground state's values with spin–orbit coupling are our DFT code's without it, plus the changes that VASP finds in r²SCAN, since our DFT code can't add it with our PAW files that hold 4f electrons in the core."], "caution": "The crystal's structure or ground state is in some doubt; see the notes after the results.", "structure": {"cell": {"a": 7.763, "b": 4.482, "c": 8.822, "beta": 107.06}, "sites": [["Rb", "1a", 0, 0, 0], ["Rb", "1e", 0.5, 0.5, 0], ["Dy", "1f", 0, 0.5, 0.5], ["Y", "1g", 0.5, 0, 0.5], ["Te", "2m", 0.2333, 0, 0.7017], ["Te", "2n", 0.2654, 0.5, 0.298]], "relaxed_in": "r²SCAN+rVV10", "starting_structure": "a calculated one from the Alexandria database"}, "values": {"sites": {"Rb1": {"Vzz_1e21_V_per_m2": -3.5, "asymmetry": 0.0, "Vzz_axis": "at 46° to its shortest bond (to Te)", "isotope": "87Rb", "quadrupole_coupling_size_MHz": 11.3, "highest_NQR_line_MHz": 5.65}, "Rb2": {"Vzz_1e21_V_per_m2": -3.5, "asymmetry": 0.0, "Vzz_axis": "at 46° to its shortest bond (to Te)", "isotope": "87Rb", "quadrupole_coupling_size_MHz": 11.3, "highest_NQR_line_MHz": 5.65}, "Dy": {"Vzz_1e21_V_per_m2": null}, "Y": {"Vzz_1e21_V_per_m2": 0.193, "asymmetry": 0.11}, "Te1": {"Vzz_1e21_V_per_m2": -0.68, "asymmetry": 0.45}, "Te2": {"Vzz_1e21_V_per_m2": -0.63, "asymmetry": 0.26}}}, "ground_state": {"method": "r²SCAN+rVV10", "program": "our DFT code", "energy_above_hull_meV_per_atom": 0, "magnetic_order_without_4f_moments": "none"}, "notes_on_the_results": {"notes": ["In 10²¹ V/m², Vzz comes out as +0.34 (asymmetry 0.05) at Dy. That isn't given as a value, since the 4f electrons are frozen as a round shell, which leaves out their own gradient.", "The remaining notes are on the crystal's structure and ground state.", "The ground state's band edges weren't searched for again with spin–orbit coupling, so its gap with that may be too wide."]}, "run_times": {"this_property": ["Our DFT code, r²SCAN+rVV10 single point with electric field gradients (8 atoms, 140 k-points): 28 s on 4 vCPUs (Intel Xeon)."]}}